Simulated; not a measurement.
{"formula": "Mg(VO)2(PO4)2", "space_group": "P2_1/c", "property": "refractive index and optical absorption", "method": {"name": "r²SCAN+U by independent particles, moved to HSE06's gap, without excitons, local fields, phonons or spin–orbit coupling", "program": "dft", "known_error": "We have no test on magnets, and in our tests on 54 other crystals with direct gaps over 1.2 eV, it missed the refractive index measured below the gap by 3% on average."}, "notes": ["In a magnet one shift for all transitions is crude, and those within an ion's own shell, which colour many such crystals, are missing.", "The onsets share the error of HSE06's gap. In our tests on seven magnetic oxides of Ti or V, HSE06's gap was 0.9 to 2.2 eV wider than the measured one.", "Coordinates of k are in the reciprocal axes of the conventional cell.", "The remaining notes are on the crystal's structure and ground state.", "r²SCAN+U can choose the wrong magnetic order, or give one to a crystal that really has none.", "A U can give moments to a compound with one d electron that really has none, as it does the metal SrVO₃, and VO₂, whose ions really pair."], "structure": {"cell": {"a": 6.326, "b": 7.325, "c": 7.367, "beta": 90.28}, "sites": [["Mg", "2a", 0, 0, 0], ["V", "4e", 0.2588, 0.2197, 0.6702], ["P", "4e", 0.2503, 0.6211, 0.8741], ["O", "4e", 0.0582, 0.7489, 0.382], ["O", "4e", 0.2208, 0.0051, 0.2073], ["O", "4e", 0.2318, 0.1621, 0.8857], ["O", "4e", 0.2621, 0.508, 0.0471], ["O", "4e", 0.4438, 0.744, 0.8542]], "relaxed_in": "r²SCAN+U (U = 1 eV on V)", "starting_structure": "a guess, made by putting other elements into another crystal's structure, and relaxing or resizing it with learned potentials"}, "values": {"refractive_index_at_long_wavelengths": 1.85, "electronic_permittivity": 3.42, "refractive_index_at_589_nm": 1.89, "refractive_index_at_589_nm_by_polarisation": {"along b": 1.79, "at 15° from a": 1.83, "at 14° from c": 2.04}, "birefringence_at_long_wavelengths": 0.217, "birefringence_at_589_nm": 0.243, "abbe_number": 29, "onset_of_direct_absorption_at_1_per_μm_eV": 3.55, "onset_above_band_gap_eV": 0.12, "onset_of_direct_absorption_at_10_per_μm_eV": 4.93, "direct_absorption_at_589_nm_per_μm": 0, "efficiency_of_an_ideal_solar_cell_0.5_μm_thick_by_direct_absorption_percent": 0.9}, "ground_state": {"method": "r²SCAN+U", "program": "dft", "energy_above_hull_meV_per_atom": 0, "magnetic_order": "antiferromagnetic"}, "notes_on_the_results": {"notes": ["Every transition is moved up by 1.61 eV, which makes the least direct gap 3.44 eV, as in HSE06. That is also its band gap, to within 0.02 eV.", "The transition across r²SCAN+U's least direct gap, at a point near k = (0.5, 0.5, −0.17), is forbidden or nearly so: its Kane energy 2|p|²/m is under 0.01 eV. No transition at that point up to 3.0 eV higher has a mean Kane energy of 1 eV.", "Some polarisation reaches 1 per μm at 3.48 eV, and at 4.33 eV all of them do, a spread of 0.85 eV. The first polarisation lies at 19° from c and the last perpendicular to the ab plane, 22° apart. In between, the strongest absorption falls back to 0.12 per μm, at 4.18 eV.", "Up to 10 eV, the mean ε₂, smoothed, has peaks of 2.2 at 5.3 eV, 3.2 at 7.7 eV and 2.8 at 8.8 eV."]}, "run_times": {"this_property": ["HSE06 single point with band energies (30 atoms, 24 k-points, bands at 8 k-points, spin-polarised): 2.3 min on 16 vCPUs (AMD EPYC).", "r²SCAN+U single point with independent-particle optics, 2 runs (30 atoms, 108 k-points, spin-polarised): 2.3 min (1 k-point for the optics, 61 empty bands) and 28 min (99 empty bands) on 16 vCPUs (AMD EPYC).", "Together these used 8.6 vCPU-hours."]}}